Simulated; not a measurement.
{"formula": "NaH", "space_group": "Fm-3m", "property": "relaxed structure and ground state", "method": {"name": "PBEsol", "program": "VASP 6.6.1", "in_general": "The crystal is relaxed with density functional theory in VASP, a plane-wave PAW code, using PBEsol, a GGA functional, with spin. DFT starts from a learned potential's guess (PET-MAD or PET-OMat) where that lies near the starting structure, and from the starting structure too where the guess goes far. A few collinear magnetic orders are tried wherever a moment survives, and the relaxation keeps the starting symmetry unless such an order lowers it. All this is at 0 K, for perfectly ordered crystals, without zero-point energy, spin–orbit coupling, a Hubbard U or long-range dispersion forces. VASP gives the energies, forces and stresses, and our own optimiser moves the atoms and the cell, with the stress corrected for the finite cutoff."}, "structure": {"cell": {"a": 4.795}, "sites": [["Na", "4a", 0, 0, 0], ["H", "4b", 0.5, 0.5, 0.5]], "relaxed_in": "PBEsol", "starting_structure": "a measured one from the Crystallography Open Database", "before_relaxation": {"space_group": "Fm-3m", "cell": {"a": 4.88}, "sites": [["Na", "4a", 0, 0, 0], ["H", "4b", 0.5, 0.5, 0.5]]}}, "values": {"volume_Å3_per_atom": 13.78, "density_g_per_cm3": 1.45, "formation_energy_eV_per_atom": -0.216, "band_gap_eV": 3.6, "least_direct_gap_eV": 4.51, "magnetic_order": "none"}, "measured": ["Measured at an unlisted temperature: a = 4.880 Å (Wyckoff, Crystal Structures, volume 1, 1963; COD 9008680). The relaxed volume is 5.1% smaller."], "notes_on_the_results": {"notes": ["Relaxed NaH: space group Fm-3m, 2 atoms in the primitive cell, 13.78 Å³ per atom, 1.45 g/cm³", "Neighbours: Na has 6 H at 2.40 Å [NaH₆ octahedron]. H has 6 Na at 2.40 Å. The shortest Na–Na distance is 3.39 Å.", "Formation energy: −0.216 eV per atom, from bcc Na (space group Im-3m) and H₂ molecules.", "Magnetism: no moments survive from a start with parallel spins.", "Band gap (PBEsol): 3.60 eV, indirect, from W to L. The least direct gap is 4.51 eV, at L."]}, "run_times": {"this_calculation": ["VASP, PBEsol single point, 2 runs (2 atoms): 4 s (9×9×9 k-mesh) and 6 s (6×6×6 k-mesh, spin-polarised, light settings) on 16 vCPUs (Intel Xeon).", "The learned potential PET-OMat, finite-difference Hessian to precondition DFT's relaxation (2 atoms): 9 s on 4 vCPUs (AMD EPYC).", "VASP, PBEsol relaxation (2 atoms, 6×6×6 k-mesh, 3 steps): 9 s on 16 vCPUs (AMD EPYC).", "VASP, PBEsol single point with band energies (2 atoms, 7×7×7 k-mesh, bands at 80 k-points): 9 s on 16 vCPUs (AMD EPYC).", "Together these used 8.1 vCPU-minutes."]}}